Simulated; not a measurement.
{"formula": "Y3Fe4B4C3", "space_group": "I4/mmm", "property": "orbital make-up of the electronic states", "method": {"name": "r²SCAN, with Löwdin's projections of the states", "program": "our DFT code", "known_error": "In our tests on 61 crystals, our DFT code and VASP agreed within 0.05 eV on a centre and 1 point on a share nine times in ten, but another choice of orbitals often changes a share by 10 to 60% of itself, and typically moves a centre by 0.1 eV, or by 0.3 for an early metal's d and 0.7 for a metal's p."}, "notes": ["Our DFT code projects the states on free atoms' orbitals, made orthogonal by Löwdin's method, and our own script averages over energy, so counts and shares are approximate.", "A shell's centre is the mean energy of the middle 80% of its filled states, over all its element's atoms, and its marks are the means around their 10% and 90% points. Its count includes its share of the bonds, so a formally empty shell has one too.", "Energies are from the Fermi level, and states are counted down to −12 eV, or −17 for Y 4d, B 2p and C 2p. A shell may have gaps between its marks, so its centre is a mean and needn't be a level. Weight in a distant band can pull a mark far out, and the centre too.", "Densities of states are of both spins, and are converged to about 5%, except beside narrow peaks and in dips. Those at the Fermi level are averaged over about 0.1 eV, so beside a steep edge they take in its tail.", "The rest of the states lies in shells that aren't named, such as most elements' outer s, or in no orbital, as between the atoms. Most metals' empty p shells aren't projected on, so their neighbours' counts and shares take in part of that weight.", "The d shell of Y is wide enough to take in part of the neighbours' states, so its weight in the filled states and at the Fermi level can be too high.", "The remaining notes are on the crystal's structure and ground state.", "r²SCAN puts the magnetic metals Cr, Fe and Co too low in energy beside many of their compounds, so one that has been made can seem unstable, most of all where that element is among its competing phases.", "r²SCAN can give a metal moments that are too large, or that the real one lacks, and can choose the wrong order."], "values": {"filled_shells": {"Y 4d": {"electrons_per_atom": 1.9, "centre_eV": -3.36, "lower_mark_eV": null, "upper_mark_eV": -0.7}, "Fe 3d": {"electrons_per_atom": 6.7, "centre_eV": -2.37, "lower_mark_eV": -4.5, "upper_mark_eV": -0.5}, "B 2p": {"electrons_per_atom": 2.6, "centre_eV": -4.13, "lower_mark_eV": -8.4, "upper_mark_eV": -1.4}, "C 2p": {"electrons_per_atom": 3.3, "centre_eV": -3.49, "lower_mark_eV": -7.7, "upper_mark_eV": -1.1}}, "states_at_the_fermi_level_per_eV_per_atom": 0.29, "mean_states_per_eV_per_atom_in_ranges_from_the_fermi_level": {"−1.5 to 0 eV": 0.59, "−0.3 to 0 eV": 0.61, "0 to 0.3 eV": 0.27, "0 to 1.5 eV": 0.35}, "shares_at_the_fermi_level_percent": {"Fe 3d": 56, "B 2p": 12, "Y 4d": 12, "C 2p": 10, "the rest": 10}, "states_at_the_fermi_level_per_eV_per_atom_of_its_element": {"Y 4d": 0.16, "Fe 3d": 0.57, "B 2p": 0.12, "C 2p": 0.14}}, "structure": {"cell": {"a": 3.513, "c": 27.269}, "sites": [["Y", "2a", 0, 0, 0], ["Y", "4e", 0, 0, 0.2974], ["Fe", "8g", 0, 0.5, 0.1022], ["B", "4e", 0, 0, 0.1535], ["B", "4e", 0, 0, 0.4461], ["C", "2b", 0, 0, 0.5], ["C", "4e", 0, 0, 0.2072]], "relaxed_in": "r²SCAN", "starting_structure": "a calculated one from the Open Quantum Materials Database"}, "ground_state": {"method": "r²SCAN", "program": "our DFT code", "energy_above_hull_meV_per_atom": 59, "magnetic_order": "antiferromagnetic"}, "notes_on_the_results": {"notes": ["Part of Y 4d lies far down, among the s bands, which pull its lower mark down to −10.0 eV, so that isn't given as a value.", "Within 1.5 eV of the Fermi level the density of states, per eV and atom and averaged over about 0.1 eV, is highest (0.75) at −1.20 eV. Within 1.5 eV of the Fermi level it is lowest (0.23) at +0.10 eV."]}, "run_times": {"this_property": ["Our DFT code, r²SCAN single point with density of states (28 atoms, 300 k-points, 1,083-point k-mesh for the density of states, spin-polarised): 2.1 min on 16 vCPUs (AMD EPYC)."]}}